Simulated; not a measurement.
{"formula": "Rb2K4Zn2O5", "space_group": "C2/m", "property": "refractive index and optical absorption", "method": {"name": "r²SCAN by independent particles, moved to HSE06's gap, without excitons, local fields, phonons or spin–orbit coupling", "program": "dft", "known_error": "In our tests on 54 crystals with direct gaps over 1.2 eV, it missed the refractive index measured below the gap by 3% on average, while Abbe numbers were about a quarter too high, and absorption near the edge was often only half the measured."}, "notes": ["The onsets share the error of HSE06's gap. In our tests on 31 oxides and halides of Zn, Cd, Ga, In, Ge, Sn or Sb, HSE06's gap was nearly always narrower than the measured one, by 0.55 eV on average.", "The remaining notes are on the crystal's structure and ground state.", "The gap of an oxide of Zn, Cd, In or tetravalent Sn in r²SCAN is often half the real one."], "values": {"refractive_index_at_long_wavelengths": 1.71, "electronic_permittivity": 2.94, "refractive_index_at_589_nm": 1.77, "refractive_index_at_589_nm_by_polarisation": {"at 43° from c": 1.7, "along b": 1.79, "at 41° from a": 1.81}, "birefringence_at_long_wavelengths": 0.072, "birefringence_at_589_nm": 0.104, "abbe_number": 15, "onset_of_direct_absorption_at_1_per_μm_eV": 3.03, "onset_above_band_gap_eV": 0.07, "onset_of_direct_absorption_at_10_per_μm_eV": 4.16, "direct_absorption_at_589_nm_per_μm": 0, "efficiency_of_an_ideal_solar_cell_0.5_μm_thick_by_direct_absorption_percent": 4.1}, "structure": {"cell": {"a": 6.776, "b": 11.671, "c": 6.676, "beta": 91.67}, "sites": [["Rb", "4i", 0.3352, 0, 0.3071], ["K", "4g", 0, 0.2301, 0], ["K", "4h", 0, 0.2234, 0.5], ["Zn", "4i", 0.2061, 0, 0.8085], ["O", "2a", 0, 0, 0], ["O", "8j", 0.1978, 0.3587, 0.2747]], "relaxed_in": "r²SCAN", "starting_structure": "a guess, made by putting other elements into another crystal's structure, and relaxing or resizing it with learned potentials"}, "ground_state": {"method": "r²SCAN", "program": "dft", "energy_above_hull_meV_per_atom": 0, "magnetic_order": "none"}, "notes_on_the_results": {"notes": ["Every transition is moved up by 0.98 eV, which makes the least direct gap 3.00 eV, as in HSE06. The band gap in HSE06 is 2.96 eV, and without phonons nothing is absorbed between the two.", "The transition across r²SCAN's least direct gap, at Γ, is weak: its Kane energy 2|p|²/m is 0.90 eV, as a mean over polarisations. No transition at that point up to 3.0 eV higher has a mean Kane energy of 1 eV.", "Some polarisation reaches 1 per μm at 3.00 eV, and at 3.77 eV all of them do, a spread of 0.77 eV. The first polarisation lies at 41° from a and the last at 43° from c, 90° apart.", "Up to 10 eV, the mean ε₂, smoothed by 0.1 eV, has 5 peaks, of which the lowest in energy and the most prominent are 0.86 at 4.2 eV, 2.1 at 5.6 eV, 2.7 at 6.3 eV and 2.6 at 8.5 eV.", "Sunlight (AM1.5G) offers 2.1 mA/cm² above the band gap of 2.96 eV, of which a film 500 nm thick on a mirror, with no reflection at its front, absorbs 1.7. With only the radiative loss of a perfect absorber with that gap, a film's efficiency would be 4.1%."]}, "run_times": {"this_property": ["HSE06 single point with band energies (13 atoms, 36 k-points, bands at 4 k-points): 12 s on 16 vCPUs (AMD EPYC).", "r²SCAN single point with independent-particle optics (13 atoms, 72 k-points, 36-point k-mesh for the optics, 105 bands, k·p interpolation between the k-points): 26 s on 4 vCPUs (AMD EPYC).", "r²SCAN single point with independent-particle optics (13 atoms, 72 k-points, 1 k-point for the optics, 22 empty bands): 13 s on 4 vCPUs (AMD EPYC).", "Together these used 5.8 vCPU-minutes."]}}